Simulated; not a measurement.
{"formula": "MgSiP2", "space_group": "I-42d", "property": "point defect", "of": {"defect": "V on Mg's site"}, "method": {"name": "HSE06 supercell at one k-point, with the atoms held where r²SCAN left them after a search in PBEsol, and corrected for its size", "program": "VASP 6.6.1, with our DFT code for the band gap and the permittivities, and pydefect 0.10.1 for the correction", "known_error": "Twelve levels of V to Ni in five semiconductors, none an oxide or halide, lay 0.2 eV too near the valence band on average and up to 0.75."}, "notes": ["Charges from +3 to −3 were calculated, in a supercell of 48 atoms whose images lie 10.4 Å apart. There, at one mean-value k-point, away from Γ, VASP relaxed 33 defect structures with PBEsol, and then, with r²SCAN, the best at each charge that the defect held. A relaxation stops, often at its first step in the second functional, once it is predicted to gain under 4 meV more in the first or 8 meV in the second, and that gain is counted. One that runs out of steps may have up to 50 meV left. The size correction (after Kumagai and Oba) uses a static permittivity of 10.0 to 10.4 by axis.", "Where V has a partly filled d or f shell, its levels are less sure, since its structures and spins are r²SCAN's, and a hybrid too can misplace such a shell.", "Only the nearest neighbours are listed, so longer bonds may be left out.", "The remaining notes are on the crystal's structure and ground state.", "The gap in r²SCAN is typically 20 to 30% too narrow, by our tests."], "values": {"host_band_gap_eV": 2.0, "stable_charges": [1, 0], "transition_levels": [{"charges": "+1/0", "above_valence_band_eV": 0.92, "below_conduction_band_eV": 1.08}]}, "structure": {"cell": {"a": 5.722, "c": 10.192}, "sites": [["Mg", "4a", 0, 0, 0], ["Si", "4b", 0, 0, 0.5], ["P", "8d", 0.2927, 0.25, 0.125]], "relaxed_in": "r²SCAN", "starting_structure": "a calculated one from the Open Quantum Materials Database"}, "ground_state": {"method": "r²SCAN", "program": "our DFT code", "energy_above_hull_meV_per_atom": 0, "magnetic_order": "none"}, "notes_on_the_results": {"notes": ["VASP then ran HSE06 on four of the defect's structures and on the perfect cell, with the atoms held. Those are the states that were stable in r²SCAN or might become so, and the hybrid hasn't tested any other charge. The valence-band top is the perfect cell's highest level, moved by r²SCAN's step from its k-point to the true top, and the gap of 2.0 eV is HSE06's by our DFT code.", "As the Fermi level rises through the gap, the defect's charge goes from +1 to 0. (+1/0) lies 0.92 eV above the valence-band top and 1.08 eV below the conduction-band bottom. No negative state was found to be stable in the gap (though the crossing (0/−1) lies only 0.28 eV inside the conduction band).", "Counting from the valence-band top, the study from r²SCAN's energies, in the same gap, has (+1/0) at 1.10 eV.", "At a charge of +1, with two unpaired electrons and 90% of the atoms' spin on one V, it has 4 P at 2.44 Å, where Mg had 4 P at 2.54 Å. At a charge of 0, with three unpaired electrons and 92% of the atoms' spin on one V, it has 4 P at 2.44 to 2.51 Å, where Mg had 4 P at 2.54 Å."]}, "run_times": {"this_property": ["Our DFT code, r²SCAN single point (8 atoms, 75 k-points): 5 s on 4 vCPUs (AMD EPYC).", "Our DFT code, HSE06 single point with band energies (8 atoms, 75 k-points, bands at 4 k-points): 31 s on 16 vCPUs (AMD EPYC).", "Our DFT code, r²SCAN single point with band energies (8 atoms, 5×5×5 k-mesh, bands at 4 k-points): 7 s on 4 vCPUs (AMD EPYC).", "Our DFT code, r²SCAN DFPT Γ-point phonons, permittivity and Born charges with their ground state (8 atoms, 5×5×5 k-mesh, 5×5×5 k-mesh for the density and further k-points of its own for the field's response): 1.8 min on 4 vCPUs (Intel Xeon).", "pydefect, finite-size charge corrections, 38 runs: 2 s each on 4 vCPUs, summing to 76 s.", "Its runs, timed or not, include those on the perfect crystal, and the semilocal search for the defect's structures."]}}